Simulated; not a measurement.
{"material": "Ca(111) on YB₂(10−11) (aluminium diboride structure)", "family": "metal films on borides", "design": {"metal": "Ca(111)", "substrate": "YB2(10-11)"}, "interface": "Ca(111) on YB₂(10−11) (aluminium diboride structure)", "metal_structure": "fcc", "model": "A clean film on a clean face, at 0 K. It is strained to a common cell with at least six of its atoms to a layer, and never to a smaller one or a multiple of that, even where the two lattices match, so it usually meets the face at many different sites. The work of adhesion is the work to part them, or twice the metal's surface energy if that is less. The contact angle follows from it by the Young–Dupré equation.", "method": "r²SCAN+rVV10 with PAW at 450 eV, in the DFT code. The learned potential PET-MAD searched for the face's reconstruction and the film's placing, and DFT relaxed the lowest that it found, with the ceramic's lower half held and the film's outer layers rigid. There is no dipole correction. Each material's crystal and surface energy, and an insulator's band edges, were calculated once beforehand, and aren't among this design's timed runs.", "check_against_measurements": {"summary": "The work of adhesion was compared with published wetting, mostly read at second hand (Samsonov 1973, Passerone 2006 and 2007, and others). Nearly all is of liquid drops, whose works were divided by 0.78, the median ratio of the liquids' measured tensions to the calculated surface energies. On 18 pairs, changes were 1.21 J/m² off, against 1.36 for predicting none. All 18 were calculated to wet fully, though 13 were measured at over 90°, perhaps on oxidised faces. Each value is then twice the metal's surface energy, whatever the substrate. With one disputed pair, Cu on TiB₂, the method is no better than predicting no change. The height is unchecked. Those pairs are all on TiB₂, ZrB₂ and HfB₂, so the other borides are unchecked, as are films of Sb, Bi and compounds.", "properties": {"work of adhesion": {"bar": "missed, with an error in a change of 1.21 J/m² where at most 0.45 was allowed, and 55% of signs right where 80% were needed", "least_change_taken_as_resolved": "1.3 J/m²"}}}, "known_limit": "The work to part is the strained film's, while the metal's surface energy is the unstrained one. The contact angle, the cap on the work of adhesion and any interface energy therefore mix the two, and may be biased where the strain changes the film's area by over 5%, as it does in this cell. The size of that bias wasn't calculated.", "caution": "Some of these results are doubtful; see the notes after them.", "work_of_adhesion_J_per_m2": 1.12, "work_to_part_J_per_m2": 1.68, "work_to_part_before_sides_relax_J_per_m2": 2.36, "work_to_part_by_PET_MAD_J_per_m2": 1.55, "given_back_as_sides_relax_J_per_m2": {"film": 0.52, "ceramic": 0.16}, "contact_angle_degrees": 0, "metal_surface_energy_J_per_m2": 0.56, "ceramic_surface_energy_mean_of_both_faces_J_per_m2": 2.04, "first_layer_above_highest_ceramic_atom_angstrom": 2.26, "first_layer_to_nearest_ceramic_atom": {"Ca–B": {"least_angstrom": 2.71, "mean_angstrom": 2.87, "film_atoms": 10, "film_atoms_near_the_least": 9, "near_means_within_angstrom": 0.35}, "Ca–Y": {"least_angstrom": 3.03, "mean_angstrom": 3.35, "film_atoms": 10, "film_atoms_near_the_least": 5, "near_means_within_angstrom": 0.35}}, "in_the_top_angstrom_of_a_cell_of_the_bare_face": "1 Y and 2 B", "area_angstrom2": 142.3, "film_principal_strains": [0.0584, 0.0083], "angle_as_laid_between_film_shortest_in_plane_bond_and_face_shortest_repeat_degrees": 13.6, "k_mesh": [4, 2, 1], "crystals": ["YB₂ is indexed in P6/mmm, with a = 3.294 Å, c = 3.857 Å, as DFT relaxed it. It started from the Crystallography Open Database's entry 1510853, which PET-MAD relaxed first."], "structure_relaxed_by_PET_MAD": {"cell_angstrom": [[2.933, -6.232, 0.0], [18.427, 9.348, 0.0], [0.0, 0.0, 30.291]], "elements": ["B", "B", "B", "B", "B", "B", "B", "B", "B", "Y", "Y", "Y", "Y", "Y", "Y", "Y", "Y", "Y", "B", "B", "B", "B", "B", "B", "B", "B", "B", "B", "B", "B", "B", "B", "B", "B", "B", "B", "Y", "Y", "Y", "Y", "Y", "Y", "Y", "Y", "Y", "B", "B", "B", "B", "B", "B", "B", "B", "B", "B", "B", "B", "B", "B", "B", "B", "B", "B", "Y", "Y", "Y", "Y", "Y", "Y", "Y", "Y", "Y", "B", "B", "B", "B", "B", "B", "B", "B", "B", "B", "B", "B", "B", "B", "B", "B", "B", "B", "Y", "Y", "Y", "Y", "Y", "Y", "Y", "Y", "Y", "B", "B", "B", "B", "B", "B", "B", "B", "B", "Ca", "Ca", "Ca", "Ca", "Ca", "Ca", "Ca", "Ca", "Ca", "Ca", "Ca", "Ca", "Ca", "Ca", "Ca", "Ca", "Ca", "Ca", "Ca", "Ca", "Ca", "Ca", "Ca", "Ca", "Ca", "Ca", "Ca", "Ca", "Ca", "Ca", "Ca", "Ca", "Ca", "Ca", "Ca", "Ca", "Ca", "Ca", "Ca", "Ca"], "positions_angstrom": [[0.643, -0.222, 5.525], [6.786, 2.893, 5.525], [4.646, -3.338, 5.525], [18.0, 6.009, 5.525], [12.928, 6.009, 5.525], [10.788, -0.222, 5.525], [5.716, -0.222, 5.525], [16.931, 2.893, 5.525], [11.858, 2.893, 5.525], [3.177, -1.092, 5.5], [9.319, 2.024, 5.5], [4.247, 2.024, 5.5], [2.107, -4.208, 5.5], [15.462, 5.14, 5.5], [10.389, 5.14, 5.5], [8.249, -1.092, 5.5], [16.532, 8.256, 5.5], [14.392, 2.024, 5.5], [19.059, 7.388, 6.014], [6.774, 1.156, 6.014], [4.635, -5.076, 6.014], [17.989, 4.272, 6.014], [12.917, 4.272, 6.014], [10.777, -1.96, 6.014], [5.704, -1.96, 6.014], [16.919, 1.156, 6.014], [11.847, 1.156, 6.014], [1.797, -2.36, 7.512], [7.94, 0.756, 7.512], [2.867, 0.756, 7.512], [19.155, 3.872, 7.512], [14.082, 3.872, 7.512], [9.01, 3.872, 7.512], [6.87, -2.36, 7.512], [15.152, 6.988, 7.512], [13.012, 0.756, 7.512], [0.259, -0.09, 7.958], [6.402, 3.026, 7.958], [4.262, -3.206, 7.958], [17.617, 6.142, 7.958], [12.544, 6.142, 7.958], [10.404, -0.09, 7.958], [5.332, -0.09, 7.958], [16.547, 3.026, 7.958], [11.474, 3.026, 7.958], [2.813, -0.966, 8.277], [8.955, 2.15, 8.277], [6.816, -4.082, 8.277], [20.17, 5.266, 8.277], [15.098, 5.266, 8.277], [12.958, -0.966, 8.277], [7.885, -0.966, 8.277], [19.1, 2.15, 8.277], [14.028, 2.15, 8.277], [3.888, -1.339, 9.873], [10.026, 1.783, 9.881], [4.956, 1.778, 9.884], [2.82, -4.456, 9.856], [16.166, 4.898, 9.871], [11.089, 4.906, 9.864], [8.953, -1.336, 9.868], [17.242, 8.008, 9.848], [15.091, 1.793, 9.873], [1.368, -2.222, 10.181], [7.502, 0.906, 10.208], [2.438, 0.9, 10.197], [18.718, 4.015, 10.175], [13.641, 4.037, 10.212], [8.566, 4.015, 10.2], [6.434, -2.218, 10.205], [14.709, 7.139, 10.201], [12.572, 0.916, 10.196], [3.875, -3.076, 10.61], [10.014, 0.051, 10.621], [4.938, 0.039, 10.629], [21.241, 3.15, 10.588], [16.136, 3.177, 10.614], [11.077, 3.157, 10.621], [8.934, -3.086, 10.623], [17.226, 6.262, 10.6], [15.08, 0.062, 10.616], [0.989, -0.362, 12.112], [7.104, 2.769, 12.159], [4.973, -3.462, 12.137], [18.347, 5.875, 12.129], [13.24, 5.929, 12.168], [11.123, -0.333, 12.141], [6.05, -0.35, 12.162], [17.273, 2.786, 12.147], [12.171, 2.789, 12.152], [3.534, -1.218, 12.585], [9.646, 1.896, 12.622], [4.579, 1.886, 12.629], [2.472, -4.364, 12.527], [15.818, 5.07, 12.596], [10.735, 5.024, 12.514], [8.631, -1.219, 12.535], [16.916, 8.128, 12.477], [14.742, 1.955, 12.571], [19.373, 7.249, 12.72], [7.068, 1.035, 12.783], [4.934, -5.204, 12.754], [18.31, 4.129, 12.715], [13.211, 4.214, 12.784], [11.08, -2.073, 12.761], [6.005, -2.083, 12.769], [17.233, 1.076, 12.762], [12.143, 1.067, 12.751], [18.509, -2.37, 15.76], [15.829, -0.028, 15.016], [21.723, -0.636, 14.933], [18.591, 1.962, 15.284], [26.285, -0.408, 14.939], [22.484, 2.637, 14.898], [27.95, 2.515, 14.998], [28.471, 5.88, 14.997], [33.544, 5.928, 14.964], [29.966, 8.866, 14.96], [17.077, 2.448, 18.649], [16.529, -1.49, 18.589], [20.797, 4.292, 18.192], [20.345, 0.243, 18.397], [24.527, 6.243, 18.472], [24.218, 2.14, 18.249], [28.016, 8.2, 18.319], [27.722, 4.122, 18.521], [31.791, 10.134, 18.281], [31.289, 6.003, 18.182], [18.003, 0.318, 21.588], [14.694, 2.499, 21.588], [21.688, 2.187, 21.588], [18.379, 4.368, 21.588], [25.374, 4.057, 21.588], [22.065, 6.238, 21.588], [29.059, 5.926, 21.588], [25.75, 8.108, 21.588], [32.745, 7.796, 21.588], [29.436, 9.977, 21.588], [18.981, -1.76, 24.791], [15.672, 0.422, 24.791], [22.666, 0.11, 24.791], [19.357, 2.291, 24.791], [26.352, 1.98, 24.791], [23.042, 4.161, 24.791], [30.037, 3.849, 24.791], [26.728, 6.03, 24.791], [33.722, 5.719, 24.791], [30.413, 7.9, 24.791]]}, "structure_relaxed_by_DFT": {"cell_angstrom": [[2.933, -6.232, 0.0], [18.427, 9.348, 0.0], [0.0, 0.0, 30.291]], "elements": ["B", "B", "B", "B", "B", "B", "B", "B", "B", "Y", "Y", "Y", "Y", "Y", "Y", "Y", "Y", "Y", "B", "B", "B", "B", "B", "B", "B", "B", "B", "B", "B", "B", "B", "B", "B", "B", "B", "B", "Y", "Y", "Y", "Y", "Y", "Y", "Y", "Y", "Y", "B", "B", "B", "B", "B", "B", "B", "B", "B", "B", "B", "B", "B", "B", "B", "B", "B", "B", "Y", "Y", "Y", "Y", "Y", "Y", "Y", "Y", "Y", "B", "B", "B", "B", "B", "B", "B", "B", "B", "B", "B", "B", "B", "B", "B", "B", "B", "B", "Y", "Y", "Y", "Y", "Y", "Y", "Y", "Y", "Y", "B", "B", "B", "B", "B", "B", "B", "B", "B", "Ca", "Ca", "Ca", "Ca", "Ca", "Ca", "Ca", "Ca", "Ca", "Ca", "Ca", "Ca", "Ca", "Ca", "Ca", "Ca", "Ca", "Ca", "Ca", "Ca", "Ca", "Ca", "Ca", "Ca", "Ca", "Ca", "Ca", "Ca", "Ca", "Ca", "Ca", "Ca", "Ca", "Ca", "Ca", "Ca", "Ca", "Ca", "Ca", "Ca"], "positions_angstrom": [[0.643, -0.222, 5.525], [6.786, 2.893, 5.525], [4.646, -3.338, 5.525], [18.0, 6.009, 5.525], [12.928, 6.009, 5.525], [10.788, -0.222, 5.525], [5.716, -0.222, 5.525], [16.931, 2.893, 5.525], [11.858, 2.893, 5.525], [3.177, -1.092, 5.5], [9.319, 2.024, 5.5], [4.247, 2.024, 5.5], [2.107, -4.208, 5.5], [15.462, 5.14, 5.5], [10.389, 5.14, 5.5], [8.249, -1.092, 5.5], [16.532, 8.256, 5.5], [14.392, 2.024, 5.5], [19.059, 7.388, 6.014], [6.774, 1.156, 6.014], [4.635, -5.076, 6.014], [17.989, 4.272, 6.014], [12.917, 4.272, 6.014], [10.777, -1.96, 6.014], [5.704, -1.96, 6.014], [16.919, 1.156, 6.014], [11.847, 1.156, 6.014], [1.797, -2.36, 7.512], [7.94, 0.756, 7.512], [2.867, 0.756, 7.512], [19.155, 3.872, 7.512], [14.082, 3.872, 7.512], [9.01, 3.872, 7.512], [6.87, -2.36, 7.512], [15.152, 6.988, 7.512], [13.012, 0.756, 7.512], [0.259, -0.09, 7.958], [6.402, 3.026, 7.958], [4.262, -3.206, 7.958], [17.617, 6.142, 7.958], [12.544, 6.142, 7.958], [10.404, -0.09, 7.958], [5.332, -0.09, 7.958], [16.547, 3.026, 7.958], [11.474, 3.026, 7.958], [2.813, -0.966, 8.277], [8.955, 2.15, 8.277], [6.816, -4.082, 8.277], [20.17, 5.266, 8.277], [15.098, 5.266, 8.277], [12.958, -0.966, 8.277], [7.885, -0.966, 8.277], [19.1, 2.15, 8.277], [14.028, 2.15, 8.277], [3.876, -1.335, 9.857], [10.014, 1.788, 9.859], [4.945, 1.784, 9.862], [2.809, -4.452, 9.841], [16.16, 4.899, 9.856], [11.079, 4.909, 9.849], [8.943, -1.332, 9.858], [17.232, 8.011, 9.827], [15.082, 1.791, 9.857], [1.367, -2.221, 10.144], [7.5, 0.905, 10.17], [2.439, 0.901, 10.157], [18.72, 4.013, 10.149], [13.639, 4.036, 10.177], [8.567, 4.022, 10.163], [6.434, -2.211, 10.166], [14.708, 7.142, 10.157], [12.572, 0.913, 10.16], [3.856, -3.067, 10.6], [9.991, 0.058, 10.611], [4.919, 0.046, 10.614], [21.221, 3.162, 10.579], [16.128, 3.179, 10.608], [11.058, 3.166, 10.609], [8.917, -3.07, 10.611], [17.207, 6.257, 10.588], [15.059, 0.069, 10.604], [0.97, -0.346, 12.041], [7.084, 2.786, 12.08], [4.954, -3.454, 12.066], [18.334, 5.877, 12.066], [13.223, 5.932, 12.092], [11.094, -0.322, 12.08], [6.023, -0.336, 12.088], [17.261, 2.784, 12.113], [12.155, 2.796, 12.085], [3.503, -1.212, 12.561], [9.625, 1.916, 12.571], [4.563, 1.903, 12.572], [2.452, -4.346, 12.51], [15.784, 5.061, 12.56], [10.706, 5.032, 12.494], [8.584, -1.203, 12.538], [16.908, 8.117, 12.424], [14.712, 1.955, 12.541], [19.352, 7.265, 12.674], [7.039, 1.052, 12.723], [4.91, -5.192, 12.694], [18.285, 4.138, 12.704], [13.182, 4.219, 12.743], [11.04, -2.053, 12.709], [5.976, -2.071, 12.718], [17.203, 1.064, 12.703], [12.105, 1.078, 12.704], [18.438, -2.223, 15.818], [15.838, -0.044, 14.973], [21.653, -0.521, 14.866], [18.359, 2.254, 15.037], [26.433, -0.465, 14.882], [22.433, 2.661, 14.837], [27.746, 2.595, 14.938], [28.617, 5.837, 14.923], [33.633, 5.903, 14.892], [29.897, 8.905, 14.902], [17.049, 2.428, 18.541], [16.45, -1.485, 18.559], [20.737, 4.348, 18.052], [20.269, 0.303, 18.236], [24.499, 6.279, 18.399], [24.211, 2.165, 18.101], [27.949, 8.263, 18.176], [27.678, 4.174, 18.43], [31.784, 10.161, 18.173], [31.28, 6.076, 18.012], [17.998, 0.318, 21.459], [14.689, 2.499, 21.459], [21.683, 2.187, 21.459], [18.374, 4.368, 21.459], [25.369, 4.057, 21.459], [22.06, 6.238, 21.459], [29.054, 5.926, 21.459], [25.745, 8.107, 21.459], [32.74, 7.796, 21.459], [29.43, 9.977, 21.459], [18.976, -1.76, 24.662], [15.666, 0.421, 24.662], [22.661, 0.11, 24.662], [19.352, 2.291, 24.662], [26.346, 1.979, 24.662], [23.037, 4.16, 24.662], [30.032, 3.849, 24.662], [26.723, 6.03, 24.662], [33.717, 5.718, 24.662], [30.408, 7.9, 24.662]]}, "work_of_adhesion_is_capped": "The calculated work to part is larger than the metal's own work of cohesion, so the work of adhesion is the latter. The work to part is the interface's, and a margin of under about 0.1 J/m² doesn't settle which would break first.", "notes_on_the_results": {"warnings": ["The first layer's atoms have moved sideways against one another by 1.4 Å in rms, so that layer has turned or rearranged under the rest of the film, and the results are for that structure. In PET-MAD this placing takes 1.55 J/m² to part, against a median of 1.46 for all 16."]}, "run_times": ["search of a film's placings with PET-MAD (148 atoms): 140 s on 16 vCPUs (AMD EPYC).", "r²SCAN+rVV10 relaxation of a slab, 6 runs (40 to 148 atoms): 59 to 2,458 s each on 16 vCPUs (AMD EPYC, Intel Xeon)."]}